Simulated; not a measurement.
{"formula": "RaLa2Mn2O7", "space_group": "I4/mmm", "property": "band gap", "method": {"name": "HSE06, without phonons or spin–orbit coupling", "program": "dft", "known_error": "In our tests HSE06 and r²SCAN disagreed on which magnets are half-metals, as on Co₂MnSi and Co₂FeSi, and we have no test of one spin's gap against measurement."}, "notes": ["HSE06 exaggerates a metal's splitting of the spins, and can make a half-metal of one that really has no such gap, or no moments.", "The calculation keeps the crystal's symmetry, so it could miss a gap that needs orbitals or charges to order, or atoms to pair.", "The remaining notes are on the crystal's structure and ground state.", "Nearly all the compounds of Ra from which the hull is built are copies of like elements' compounds, so a missing competing phase is likelier than usual.", "r²SCAN+U can choose the wrong magnetic order, or give one to a crystal that really has none."], "caution": "The crystal's structure or ground state is in some doubt; see the notes after the results.", "structure": {"cell": {"a": 3.972, "c": 20.803}, "sites": [["Ra", "2a", 0, 0, 0], ["La", "4e", 0, 0, 0.1824], ["Mn", "4e", 0, 0, 0.4006], ["O", "2b", 0, 0, 0.5], ["O", "4e", 0, 0, 0.2947], ["O", "8g", 0, 0.5, 0.1075]], "relaxed_in": "r²SCAN+U (U = 1.7 eV on Mn)", "starting_structure": "a guess, made by putting other elements into another crystal's structure, with its cell estimated from like compounds, by learned potentials and a fit to DFT's volumes"}, "values": {"band_gap_eV": 0.0, "gap_of_one_spin_eV": 4.37, "sizes_of_the_largest_moments_within_atomic_spheres_μB": {"Mn": 3.53}}, "ground_state": {"method": "r²SCAN+U", "program": "dft", "energy_above_hull_meV_per_atom": 8, "band_gap_eV": 0.0, "band_gap_with_spin_orbit_eV": 0.0, "magnetic_order": "ferromagnetic", "kind_of_order_is_decided_in_this_method": false}, "notes_on_the_results": {"notes": ["It is a half-metal in HSE06: the minority spin has a gap of 4.37 eV, with the Fermi level about 2.0 eV above the gap's lower edge.", "In r²SCAN+U it is a half-metal too.", "The remaining notes are on the crystal's structure and ground state.", "The magnetic order is undecided, since the lowest states are too close to rank with confidence.", "The Mn ions lie on a symmetry axis and, by a rough count from the net moment, may have their d level partly filled, and no run started from a Jahn–Teller distortion that alternates from ion to ion. So r²SCAN+U could have missed a gap that needs such a distortion, or an order of the orbitals or charges.", "The crystal comes out as a metal with its U, which suits insulators: a U favours moments, and an order of charges or orbitals that would open a gap can be missed."]}, "run_times": {"this_property": ["HSE06 single point with band energies, 2 runs (12 atoms, 147 k-points, bands at 5 k-points, spin-polarised): 37 to 70 s each on 32 vCPUs.", "PBEsol+U single point, 6 runs (12 atoms, 25 k-points, spin-polarised): 8 to 13 s each on 4 vCPUs (Intel Xeon), summing to 66 s.", "PBEsol+U search for the lowest filling of the orbitals (12 atoms, 25 k-points, spin-polarised, light settings): 12 s on 4 vCPUs (Intel Xeon).", "Together these used 62 vCPU-minutes."]}}